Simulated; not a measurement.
{"material": "amorphous Sb₂₉Ge₂₀Te₄₄Se₇", "family": "infrared chalcogenide glasses", "design": {"base": "Te", "second": "Se", "second_percent": 7, "third": "Sb", "third_percent": 29, "fourth": "Ge", "fourth_percent": 20}, "nominal_atomic_percent": {"Ge": 20.0, "Sb": 29.0, "Se": 7.0, "Te": 44.0}, "method": "One cell of this glass, which learned potentials quenched from the melt and DFT then relaxed. One cell's values scatter about the glass's. The melts were cooled under a load, which was chosen to bring six trial glasses near their measured densities. So fast a quench leaves more disorder than a real glass has, and the composition may really crystallise or unmix. VASP then calculated the cells in r²SCAN+rVV10 at one k-point, without spin. A cell counts as relaxed if no force is over 0.15 eV/Å. A learned potential proposes how the ions follow a strain or a field, and directions in which it slides are pinned. That can leave one cell's modulus a fifth too high. The moduli are Voigt's averages, an upper bound. Neighbours are counted within 0.4 Å of the sum of their covalent radii but not across four-membered rings, and their means are over the atoms. The mean bond length averages each kind of bond's median. The formation energy is from the elements' crystals and molecules, whose runs had their own cutoff and k-meshes, with no correction. The electrons' responses are plain r²SCAN's. The spectrum is of independent electrons on a finer mesh, with the empty bands raised by HSE06's shift. Tauc's line is fitted where α is 100,000 to 400,000 per cm. The index is at 1550 nm, from that spectrum alone. The index leaves out the defects' absorption, below the Tauc gap or under 0.25 eV in r²SCAN. A nearly gapless cell's index can be a fifth from the others'.", "check_against_measurements": {"summary": "Against measurements on chalcogenide films and glasses, this method's mean error, and its root-mean-square error in a change, were: density 3% low and 4% (32 cases, and 1 with no value); Young's modulus 14% low and 20% (32 cases); index 7% high and 11% (18 cases); dielectric constant κ 4% high and 24% (8 cases, and 2 with no value); Tauc gap 22% low and 29% (27 cases). Over amorphous materials of all sorts, they were 1% high and 2% for 50 bond lengths, and 1% high and 13% for 53 coordination numbers. Between like materials the Tauc gap did no better than predicting no change. There were too few cases to judge dielectric constant κ. No formation energy or thermal conductivity was compared.", "properties": {"density": {"bar": "met", "least_change_taken_as_resolved": "10%"}, "Young's modulus": {"bar": "missed, with an error in a change of 20%, against a bar of 13% and 44% for predicting no change", "least_change_taken_as_resolved": "22%"}, "refractive index": {"bar": "missed, with an error in a change of 11%, against a bar of 3.5% and 22% for predicting no change", "least_change_taken_as_resolved": "13%"}, "mean bond length": {"bar": "missed, with an error in a change of 2.7% among films, against a bar of 2% and 22% for predicting no change", "least_change_taken_as_resolved": "4%"}, "mean coordination number": {"bar": "missed, with an error in a change of 13% (15% among films), against a bar of 10% and 69% for predicting no change", "least_change_taken_as_resolved": "17%"}}, "failed": {"Tauc gap, between like materials": "an error in a change of 29%, against a bar of 9% and 24% for predicting no change"}}, "atoms_in_the_cell": {"Ge": 20, "Sb": 28, "Se": 7, "Te": 43}, "density_g_per_cm3": 5.692, "youngs_modulus_gpa": 21.805, "mean_coordination": 2.796, "mean_bond_length_angstrom": 2.772, "formation_energy_ev_per_atom": 0.012, "bulk_modulus_gpa": 20.381, "shear_modulus_gpa": 8.249, "failures": [], "structure_from_the_learned_potential": {"cubic_cell_side_angstrom": 14.627, "positions_angstrom": {"Ge": [[10.972, 5.38, 13.437], [8.142, 4.343, 8.524], [7.288, 6.485, 14.191], [12.517, 11.813, 3.904], [14.068, 7.867, 12.672], [9.764, 9.244, 5.521], [13.883, 3.986, 2.415], [2.167, 13.999, 2.666], [11.254, 0.759, 3.24], [3.488, 12.832, 13.459], [9.253, 0.429, 12.791], [6.221, 8.494, 0.664], [5.589, 14.429, 10.922], [0.575, 4.148, 6.243], [8.636, 1.209, 0.492], [12.024, 6.376, 7.512], [12.397, 1.662, 14.334], [0.774, 1.024, 12.305], [10.663, 4.535, 6.596], [3.541, 7.803, 12.354]], "Sb": [[3.862, 11.52, 4.865], [5.571, 0.675, 3.428], [6.25, 5.259, 12.01], [7.523, 4.697, 1.599], [3.854, 5.28, 8.566], [0.14, 14.038, 0.842], [8.912, 13.784, 8.926], [5.816, 8.001, 3.313], [14.42, 3.381, 13.291], [12.612, 0.032, 9.679], [13.659, 1.944, 6.224], [10.155, 8.997, 1.224], [0.274, 11.321, 11.89], [8.884, 12.919, 5.439], [11.127, 7.818, 9.64], [10.298, 11.289, 7.537], [1.149, 11.397, 0.109], [1.435, 0.135, 6.742], [1.942, 4.35, 11.266], [1.682, 8.159, 5.972], [7.497, 11.209, 12.162], [4.297, 4.045, 4.457], [1.978, 0.592, 9.965], [5.707, 9.093, 7.448], [3.967, 2.191, 11.394], [13.831, 9.859, 6.2], [7.895, 0.7, 6.691], [0.168, 7.455, 0.642]], "Se": [[10.273, 10.724, 3.605], [2.952, 1.536, 3.488], [2.671, 3.347, 7.172], [11.636, 3.611, 4.729], [6.634, 2.993, 4.444], [10.024, 2.849, 8.196], [1.143, 3.568, 0.811]], "Te": [[11.586, 13.772, 5.664], [1.428, 8.408, 10.951], [6.658, 10.38, 5.13], [12.382, 9.855, 12.49], [14.527, 12.975, 8.311], [13.981, 2.458, 9.482], [3.006, 10.099, 7.661], [2.782, 9.187, 3.508], [13.737, 9.911, 1.484], [4.856, 6.554, 6.113], [6.157, 13.454, 13.393], [8.394, 5.817, 6.374], [8.734, 9.49, 9.068], [12.853, 5.878, 11.5], [12.172, 7.752, 5.262], [10.5, 2.925, 1.236], [11.142, 2.028, 12.013], [1.028, 5.407, 4.0], [14.045, 1.414, 3.436], [8.786, 7.25, 3.061], [2.956, 0.855, 13.875], [8.495, 14.076, 2.406], [4.007, 9.488, 14.271], [5.553, 7.689, 10.693], [14.55, 5.899, 8.081], [13.451, 13.793, 12.34], [7.798, 1.387, 10.857], [8.844, 5.513, 10.727], [13.185, 9.705, 9.01], [5.764, 3.154, 8.608], [9.979, 12.55, 12.306], [1.035, 12.75, 4.733], [3.023, 12.627, 10.818], [5.291, 14.288, 6.121], [4.776, 5.53, 2.017], [12.007, 13.3, 1.512], [12.252, 6.343, 1.104], [6.557, 12.321, 9.43], [3.262, 5.477, 13.466], [6.397, 2.479, 0.078], [7.756, 10.599, 0.681], [9.424, 7.709, 13.257], [4.384, 12.576, 2.202]]}}, "structure_relaxed_by_dft": {"cubic_cell_side_angstrom": 14.706, "positions_angstrom": {"Ge": [[10.964, 5.411, 13.519], [8.093, 4.343, 8.52], [7.185, 6.541, 14.275], [12.71, 11.859, 3.95], [14.135, 7.984, 12.704], [9.863, 9.087, 5.204], [13.97, 4.111, 2.63], [2.217, 14.045, 2.704], [11.371, 0.785, 3.216], [3.418, 13.078, 13.422], [9.29, 0.563, 12.871], [6.131, 8.564, 0.702], [5.675, 14.46, 10.785], [0.608, 4.105, 6.413], [8.722, 1.278, 0.503], [12.108, 6.31, 7.56], [12.412, 1.882, 14.486], [0.6, 1.308, 12.21], [10.76, 4.424, 6.711], [3.468, 7.937, 12.337]], "Sb": [[3.886, 11.579, 4.924], [5.6, 0.619, 3.691], [6.175, 5.291, 12.075], [7.471, 4.718, 1.632], [3.81, 5.205, 8.832], [0.245, 14.206, 0.833], [9.068, 13.636, 9.015], [5.656, 8.0, 3.372], [14.38, 3.6, 13.596], [12.6, 14.637, 9.639], [13.833, 1.843, 6.327], [10.277, 9.053, 1.059], [0.165, 11.537, 11.975], [8.935, 12.881, 5.273], [11.179, 7.855, 9.604], [10.311, 11.391, 7.441], [1.215, 11.546, 0.087], [1.548, 0.036, 6.872], [2.031, 4.33, 11.113], [1.806, 8.035, 6.105], [7.482, 11.288, 12.546], [4.313, 4.181, 4.565], [1.974, 0.65, 9.935], [5.817, 9.147, 7.396], [4.016, 2.187, 11.329], [13.998, 9.708, 6.14], [7.974, 0.483, 6.771], [0.194, 7.451, 0.578]], "Se": [[10.506, 10.747, 3.462], [3.067, 1.443, 3.631], [2.666, 3.297, 7.349], [11.798, 3.542, 4.869], [6.612, 2.955, 4.438], [9.988, 2.851, 8.354], [1.122, 3.702, 0.998]], "Te": [[11.585, 13.904, 5.62], [1.374, 8.6, 10.929], [6.677, 10.368, 5.018], [12.444, 9.963, 12.626], [14.552, 12.981, 8.332], [13.781, 2.456, 9.467], [3.088, 10.188, 7.627], [2.867, 9.135, 3.561], [14.007, 9.945, 1.531], [5.137, 6.539, 6.228], [6.102, 13.678, 13.369], [8.505, 5.683, 6.288], [8.859, 9.401, 8.865], [12.913, 5.922, 11.642], [12.31, 7.596, 5.224], [10.429, 3.146, 1.284], [11.176, 2.165, 12.123], [1.22, 5.397, 4.206], [14.215, 1.519, 3.465], [8.94, 7.384, 2.998], [2.874, 1.007, 13.803], [8.771, 14.033, 2.174], [3.947, 9.577, 14.299], [5.57, 7.754, 10.779], [14.651, 5.904, 8.209], [13.361, 13.98, 12.363], [7.787, 1.455, 10.96], [8.736, 5.585, 10.704], [13.258, 9.706, 8.954], [5.766, 3.086, 8.508], [9.958, 12.697, 12.559], [1.077, 12.771, 4.731], [2.956, 12.797, 10.792], [5.303, 14.211, 6.364], [4.667, 5.501, 2.038], [12.303, 13.34, 1.601], [12.295, 6.458, 1.055], [6.696, 12.219, 9.56], [3.146, 5.581, 13.399], [6.391, 2.462, 0.236], [7.708, 10.688, 0.806], [9.34, 7.744, 13.283], [4.375, 12.609, 2.153]]}}, "run_times": ["melt and quench on a learned NEP in LAMMPS, and an anneal on PET-MAD-S 1.6, 6 runs (98 to 102 atoms): 990 to 1,263 s each on 4 vCPUs (AMD EPYC).", "r²SCAN+rVV10 relaxation in VASP, 6 runs (98 to 102 atoms): 643 to 1,740 s each on 16 vCPUs (AMD EPYC, Intel Xeon).", "r²SCAN response to a field in VASP, 3 runs (98 to 102 atoms): 2,286 to 9,237 s each on 16 vCPUs (AMD EPYC, Intel Xeon).", "r²SCAN+rVV10 force constants in VASP, 2 runs (98 to 102 atoms): 533 to 894 s each on 16 vCPUs (AMD EPYC).", "r²SCAN+rVV10 elastic constants in VASP, 6 runs (98 to 102 atoms): 803 to 2,516 s each on 16 vCPUs (AMD EPYC, Intel Xeon).", "HSE06 levels in VASP, 4 runs (98 to 102 atoms): 222 to 278 s each on 16 vCPUs (AMD EPYC, Intel Xeon).", "r²SCAN optical spectrum in VASP, 4 runs (98 to 102 atoms): 455 to 559 s each on 16 vCPUs (AMD EPYC, Intel Xeon).", "r²SCAN response to a field in VASP, with no result: 77 s on 16 vCPUs (AMD EPYC)."]}